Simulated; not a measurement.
{"formula": "VCo3Ni12", "space_group": "P4/mmm", "property": "electric field gradients and quadrupole couplings", "method": {"name": "r²SCAN", "program": "dft", "known_error": "In our tests on 74 crystals, none a known magnet or with a U, 83 quadrupole couplings lay typically 10% from the measured ones, but small ones can be far off, and in four salts with nearly degenerate d orbitals Fe's Mössbauer splittings were mostly 1.6 to 3 times too large."}, "notes": ["The gradients are those of the magnetic state, whose order, uneven filling of the orbitals or slight distortion can give a site a gradient or an asymmetry that the structure's symmetry forbids.", "The remaining notes are on the crystal's structure and ground state.", "r²SCAN puts the magnetic metals Cr, Fe and Co too low in energy beside many of their compounds, so one that has been made can seem unstable, most of all where that element is among its competing phases.", "r²SCAN can give a metal moments that are too large, or that the real one lacks, and can choose the wrong order."], "caution": "Some of these results are doubtful; see the notes after them.", "structure": {"cell": {"a": 3.499, "c": 14.013}, "sites": [["V", "1a", 0, 0, 0], ["Co", "1b", 0, 0, 0.5], ["Co", "2g", 0, 0, 0.2525], ["Ni", "1c", 0.5, 0.5, 0], ["Ni", "1d", 0.5, 0.5, 0.5], ["Ni", "2h", 0.5, 0.5, 0.2503], ["Ni", "4i", 0, 0.5, 0.125], ["Ni", "4i", 0, 0.5, 0.3758]], "relaxed_in": "r²SCAN", "starting_structure": "a calculated one from the Alexandria database"}, "values": {"sites": null}, "ground_state": {"method": "r²SCAN", "program": "dft", "energy_above_hull_meV_per_atom": 34, "magnetic_order": "antiferromagnetic", "kind_of_order_is_decided_in_this_method": false}, "notes_on_the_results": {"notes": ["The gradients are for atoms at rest. Vzz is the tensor's principal value of largest size, in 10²¹ V/m², and η its asymmetry. C_Q is the size of eQVzz/h, for ⁵¹V, which has spin 7/2 and Q = −52 mb (Stone, IAEA, INDC(NDS)-0833, 2021). A site's number counts its element's sites in the structure's order. None is given as a value, since a gradient at V didn't settle.", "The gradient at V didn't settle, since its Vzz of about +0.06 changes by 0.27 on a coarser mesh of k-points.", "Vzz at other sites: Co1 +0.36, Co2 −1.69, Ni1 −3.80, Ni2 +0.29, Ni3 −0.16, Ni4 −1.39, Ni5 −0.11. Vzz at Co, Ni2, Ni3 and Ni5 is unsure, since it changes much with the k-points.", "At another element's site that isn't called unsure, a coarser mesh of k-points may change the gradient by up to a quarter, or by 0.04 × 10²¹ V/m² where it is small.", "The remaining notes are on the crystal's structure and ground state.", "The magnetic order is undecided, since the lowest states are too close to rank with confidence."]}, "run_times": {"this_property": ["r²SCAN single point with electric field gradients, with its SCF unconverged (32 atoms, 288 k-points, spin-polarised): 11 min on 16 vCPUs (Intel Xeon).", "r²SCAN single point with electric field gradients, 2 runs (32 atoms, spin-polarised): 22 min (144 k-points) and 29 min (288 k-points) on 32 vCPUs (Intel Xeon).", "Together these used 30 vCPU-hours."]}}